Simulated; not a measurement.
{"formula": "CaIrBO5", "space_group": "P-1", "property": "band gap", "method": {"name": "HSE06, without phonons or spin–orbit coupling", "program": "dft", "known_error": "In our one test on a magnet of a 4d or 5d metal HSE06's gap was about 2 eV wider than the measured one, and in 44 magnetic insulators of 3d metals it missed by 0.7 eV on average."}, "notes": ["Whether the gap is direct is judged in the zone of the magnetic cell, which is twice as large as the crystal's primitive cell and folds its bands.", "HSE06 with spin–orbit coupling isn't set up here for magnets.", "Spin–orbit coupling, which is left out, may change this gap.", "An atomic sphere holds only a third to three quarters of a 4d or 5d ion's spin.", "The remaining notes are on the crystal's structure and ground state.", "Without a U, r²SCAN can turn an insulating oxide or halide with moments into a metal.", "The magnetic orders were compared without spin–orbit coupling, which is strong on Ir, and can change which is lowest.", "r²SCAN can give a metal moments that are too large, or that the real one lacks, and can choose the wrong order."], "caution": "Some of these results are doubtful; see the notes after them.", "values": {"band_gap_eV": 0.78, "gap_type": "indirect", "least_direct_gap_eV": 1.18, "band_gap_with_spin_orbit_eV": null, "sizes_of_the_largest_moments_within_atomic_spheres_μB": {"Ir": 0.75, "O": 0.13}}, "structure": {"cell": {"a": 5.241, "b": 5.25, "c": 6.937, "alpha": 104.21, "beta": 104.39, "gamma": 106.68}, "sites": [["Ca", "2i", 0.3356, 0.6391, 0.2927], ["Ir", "1a", 0, 0, 0], ["Ir", "1b", 0, 0, 0.5], ["B", "2i", 0.313, 0.6998, 0.7497], ["O", "2i", 0.0706, 0.9002, 0.2463], ["O", "2i", 0.1233, 0.6898, 0.8713], ["O", "2i", 0.2376, 0.415, 0.5771], ["O", "2i", 0.3309, 0.9083, 0.6396], ["O", "2i", 0.3972, 0.252, 0.105]], "relaxed_in": "r²SCAN", "starting_structure": "a calculated one from the Alexandria database"}, "ground_state": {"method": "r²SCAN", "program": "dft", "energy_above_hull_meV_per_atom": 79, "band_gap_eV": 0.0, "band_gap_with_spin_orbit_eV": 0.0, "magnetic_order": "antiferromagnetic"}, "notes_on_the_results": {"notes": ["HSE06 can hold up moments and open a false gap in a compound of a 4d or 5d metal that is really a metal, as many ruthenates and molybdates are.", "The structure was relaxed as a metal's, since r²SCAN leaves it no gap.", "The remaining notes are on the crystal's structure and ground state.", "The crystal's relaxation began in space group C2/c with 16 atoms in the primitive cell, and didn't keep that symmetry.", "Against the structure on which the magnetic orders were first compared, the lowest one's relaxation shifts atoms by up to 0.34 Å.", "Spin–orbit coupling takes the ground state's density of states at the Fermi level from 0.19 to 0.24 per eV per atom.", "By the formula's charges, its Ir has four 5d electrons, and in an octahedron spin–orbit coupling usually leaves such an ion with no moment (J = 0). So the real crystal may well have no moments on Ir, and no order of them. In our tests K₂OsBr₆ and Ba₂YIrO₆ kept their moments even with the coupling, though both are really non-magnetic (Warzanowski et al., doi:10.1103/PhysRevB.108.125120, 2023; and Hammerath et al., arXiv:1707.06027, 2017)."]}, "run_times": {"this_property": ["HSE06 single point with band energies, 3 runs (32 atoms, 60 k-points, spin-polarised): from 2.2 min (bands at 7 k-points) to 2.4 min (bands at 10 k-points) on 32 vCPUs (AMD EPYC), summing to 6.9 min.", "PBEsol+U single point, 6 runs (32 atoms, 8 k-points, spin-polarised): 11 to 13 s each on 4 vCPUs (AMD EPYC), summing to 74 s.", "PBEsol+U search for the lowest filling of the orbitals (32 atoms, 8 k-points, spin-polarised, light settings): 81 s on 4 vCPUs (AMD EPYC).", "Together these used 3.9 vCPU-hours."]}}